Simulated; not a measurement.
{"formula": "Ba4Nb2O9", "space_group": "P6_3/m", "property": "point defect", "of": {"defect": "Tm on Ba's site", "site": ["Ba", "4f", "1/3", "2/3", 0.1351]}, "method": {"name": "r²SCAN supercell at one k-point, searched from several starting structures in PBEsol, corrected for its size, and set against HSE06's band edges, with the 4f electrons of Tm held in the core, as many as Tm³⁺ has", "program": "VASP 6.6.1, with our DFT code for the band edges and the permittivity, and pydefect 0.10.1 for the correction", "known_error": "This sort of defect wasn't checked systematically, but donors' levels deeper than 0.1 eV were 0.4 eV from measured ones on average, and anion vacancies' 0.6 eV; any level at which the 4f shell of Tm gains or loses an electron is missing, and so is any charge that needs one; formation energies were 0.5 eV off for Schottky and Frenkel pairs, nearly all in halides, and a like calculation of neutral oxygen vacancies was 0.8 eV off."}, "notes": ["The 4f electrons of Tm are held in the core, so any band edge, level or trapping that they would bring is left out.", "Places off the site weren't searched at a charge of +1, and so small an ion may lie lower at one. Only the nearest neighbours are listed, so longer bonds may be left out. In such a compound of Nb, HSE06's gap may be too wide as well as too narrow, and the levels' depths err with it. The edges' error also passes into the formation energies of charged states, and of those with a shallow or localised carrier.", "The remaining notes are on the crystal's structure and ground state.", "In a wide-gap oxide of Ti, V, Nb, Ta, Mo or W, the gap in r²SCAN is typically 0 to 15% below the measured edge of absorption, by our tests."], "caution": "Some of these results are doubtful; see the notes after them.", "values": {"host_band_gap_eV": 5.16, "stable_charges": [1, 0, -1], "transition_levels": [{"charges": "+1/0", "above_valence_band_eV": 4.0, "below_conduction_band_eV": 1.16, "kind": "electron localised at the defect"}, {"charges": "0/-1", "above_valence_band_eV": null, "below_conduction_band_eV": null}], "formation_energy_with_fermi_level_at_valence_band_top_eV": {"+1": -2.23, "0": 1.77, "-1": 6.4}, "formation_energy_with_fermi_level_in_mid_gap_eV": 0.35, "growth_for_these_energies": {"favours_the_defect": "most", "chemical_potentials_from_elements_at_0_K_eV": {"Tm": -3.85, "Ba": -1.01}, "in_equilibrium_with": ["solid BaNbO₃ from the Materials Project", "solid Ba₂TmNbO₆ from the Materials Project"]}, "unpaired_electrons_outside_4f_shells": {"+1": 0, "0": 1, "-1": 0}, "capture_of_a_carrier": {"charge_before": 0, "captures": "hole", "zero_phonon_line_eV": 4.0, "relaxation_energy_eV": 1.09, "mean_phonon_energy_meV": 65, "huang_rhys_factor": 16.9, "classical_barrier_to_nonradiative_capture_eV": 1.92, "emission_peak_if_radiative_eV": 2.9, "emission_width_at_300_K_eV": 0.68}}, "structure": {"cell": {"a": 6.089, "c": 16.547}, "sites": [["Ba", "2a", 0, 0, 0.25], ["Ba", "2b", 0, 0, 0], ["Ba", "4f", "1/3", "2/3", 0.1351], ["Nb", "4f", "1/3", "2/3", 0.6591], ["O", "6h", 0.4733, 0.0431, 0.25], ["O", "12i", 0.1101, 0.3553, 0.6088]], "relaxed_in": "r²SCAN", "starting_structure": "a calculated one from the Materials Project"}, "ground_state": {"method": "r²SCAN", "program": "our DFT code", "energy_above_hull_meV_per_atom": 0, "magnetic_order": "none"}, "notes_on_the_results": {"notes": ["Charges from +1 to −1 were calculated, in a supercell of 90 atoms whose images lie 10.5 Å apart. There, at one mean-value k-point, away from Γ, VASP relaxed eleven defect structures with PBEsol, and then, with r²SCAN, the best at each charge that the defect held. A relaxation stops, often at its first step in the second functional, once it is predicted to gain under 4 meV more in the first or 8 meV in the second, and that gain is counted. One that runs out of steps may have up to 50 meV left. The size correction (after Kumagai and Oba) uses a static permittivity of 13 to 21 by axis. Of three sites it is on the one that is lowest at a charge of +1, by 0.01 and 1.07 eV in PBEsol. Its other charges were started only there, and on another site its levels may differ.", "Aligned by the mean electrostatic potential, HSE06's valence-band top lies 0.73 eV below r²SCAN's, and its conduction-band bottom 0.36 eV above r²SCAN's, whose gap is 4.07 eV with the supercell's settings. Unless it is said below, a deep level stays put while those edges move, so its depth changes by that edge's shift.", "At the level (+1/0) the electron is localised on a pair of Nb that were 3.05 Å apart. Its energy is taken from the orbital that it fills, in the distorted cell with that orbital empty, since r²SCAN would spread it out, and moves with the conduction-band bottom from r²SCAN to HSE06. The level (0/−1) isn't settled, since if the localised electron comes out too deep, it comes out too near the conduction band. The crossing (+1/−1) doesn't depend on that, and lies 4.31 eV above the valence-band top.", "At a charge of +1, it has 6 O at 2.26 Å, where Ba had 6 O at 2.67 to 2.76 Å, and lies 0.6 Å off the site. At a charge of −1, it has 6 O at 2.19 to 2.35 Å, where Ba had 6 O at 2.67 to 2.76 Å, and lies 0.6 Å off the site. At a charge of 0 the defect has the localised electron. It is shared by two Nb, which close from 3.05 to 2.83 Å and hold 36% and 32% of its orbital.", "At a charge of 0 the defect can capture a hole from the valence-band top, which frees 4.00 eV. The atoms then move, by 2.7 amu^½ Å in mass-weighted distance, and give 1.09 eV to phonons, so the emission peaks at 2.90 eV. Of that relaxation, 0.28 eV is the correction for the cell's size, mostly for the ions' polarisation beyond it. The motion and its forces are only those within the cell. By the forces that set off that motion, the phonons' mean energy is 65 meV, and so the Huang–Rhys factor is 17. That makes the band 0.63 eV wide at half its height in the cold, and 0.68 eV at 300 K. The two states' parabolas cross 1.9 eV up, which is the classical barrier to capture without light. Any error in HSE06's gap passes into these energies. Stiff modes rule the phonons' mean energy, so the Huang–Rhys factor is a lower bound. This isn't the light of a transition within Tm's own d or f shells, which wasn't calculated. The hole is taken from its band's edge, though by this method it first traps itself in this crystal, by 0.92 eV, which would lower the zero-phonon line by as much. In our tests in GaN, this method's emission peaks were 0.15 to 0.9 eV too low.", "By this method an electron also traps itself in the perfect crystal, by 0.71 eV, so no more than the rest of its depth binds it to the defect.", "These numbers aren't settled, and are only for information. Counted from the valence-band top, the runs put the level (0/−1) at 4.63 eV.", "O₂ is taken as no richer than at 1000 K and 1 bar, and all else is at 0 K. With the Fermi level less than 2.23 eV above the valence-band top its energy is below zero, so it would form until it had pushed the Fermi level back."]}, "run_times": {"this_property": ["Our DFT code, r²SCAN single point (30 atoms, 32 k-points): 15 s on 4 vCPUs (AMD EPYC).", "Our DFT code, HSE06 single point with band energies (30 atoms, 18 k-points, bands at 1 k-point): 1.8 min on 16 vCPUs (AMD EPYC).", "Our DFT code, r²SCAN single point with band energies (30 atoms, 50 k-points, bands at 4 k-points): 17 s on 4 vCPUs (AMD EPYC).", "Our DFT code, r²SCAN DFPT Γ-point phonons, permittivity and Born charges with their ground state (30 atoms, 32 k-points, further k-points of its own for the field's response): 1.8 min on 16 vCPUs (AMD EPYC).", "pydefect, finite-size charge corrections, 15 runs: 2 to 4 s each on 4 vCPUs, summing to 42 s.", "Its runs, timed or not, include those on the perfect crystal, and any on an element, but not those behind its hull of competing phases."]}}